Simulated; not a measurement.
{"material": "amorphous Ge₃₇Sb₁₉Se₄₄", "nominal_atomic_percent": {"Ge": 37.0, "Sb": 19.0, "Se": 44.0}, "how_its_cells_were_made": "A learned potential (a NEP) cooled 6 melts of about 100 atoms (starting temperature 1200 K) at 0.7 K/ps, under 0.3 GPa, and another, PET-MAD, annealed them. VASP, in r²SCAN+rVV10 without spin, then relaxed each glass's atoms and volume at 0 K. The melts were cooled under a load, which was chosen to bring six trial glasses near their measured densities. So fast a quench leaves more disorder than a real glass has, and the composition may really crystallise or unmix.", "cell": "Number 3 of 6. One cell's values scatter about the glass's.", "atoms_in_the_cell": {"Ge": 36, "Sb": 18, "Se": 43}, "structure": {"method": "A learned potential's quench, last relaxed in r²SCAN+rVV10 by our DFT code.", "cubic_cell_side_angstrom": 13.927, "positions_angstrom": {"Ge": [[6.74, 7.41, 10.78], [0.88, 9.96, 13.78], [11.31, 6.34, 7.96], [7.86, 8.8, 8.84], [7.01, 8.73, 5.09], [5.38, 12.66, 8.88], [9.58, 13.22, 9.8], [11.23, 10.24, 8.7], [3.8, 9.61, 10.03], [13.61, 4.85, 11.15], [3.09, 1.37, 12.8], [13.07, 1.95, 4.22], [2.25, 6.93, 4.43], [4.64, 7.04, 7.96], [4.12, 11.82, 1.78], [2.67, 11.65, 13.75], [4.31, 4.42, 11.39], [7.56, 1.4, 2.91], [0.51, 3.83, 3.35], [5.55, 0.26, 3.96], [9.9, 5.74, 11.52], [12.57, 8.69, 3.51], [6.56, 13.82, 6.92], [5.06, 10.45, 5.27], [12.12, 6.46, 4.42], [13.86, 11.84, 11.03], [5.38, 3.82, 13.7], [12.22, 12.12, 2.84], [0.48, 3.94, 7.03], [9.48, 2.6, 9.49], [9.45, 0.53, 4.36], [2.61, 4.38, 8.2], [0.34, 5.49, 5.1], [12.66, 10.87, 0.73], [10.02, 11.77, 11.68], [9.25, 10.08, 2.53]], "Sb": [[6.91, 9.17, 1.46], [6.47, 13.49, 12.86], [1.28, 9.04, 3.03], [2.85, 12.81, 7.75], [10.8, 13.91, 6.68], [1.97, 13.51, 10.43], [9.18, 11.73, 7.61], [12.13, 12.83, 12.93], [4.12, 11.96, 11.54], [8.48, 1.7, 6.67], [13.48, 2.34, 12.24], [11.19, 8.69, 1.21], [12.29, 10.76, 5.16], [8.05, 3.93, 0.54], [2.17, 6.11, 11.69], [4.24, 5.19, 3.42], [1.59, 10.17, 7.62], [13.32, 4.83, 1.12]], "Se": [[0.92, 11.24, 5.31], [10.81, 2.58, 4.07], [9.88, 12.41, 2.19], [1.99, 6.53, 9.11], [4.73, 1.72, 0.7], [12.63, 4.41, 8.74], [1.5, 13.71, 0.04], [4.96, 1.47, 5.92], [8.43, 1.33, 0.64], [5.7, 10.23, 8.42], [13.67, 0.07, 2.9], [9.31, 9.58, 4.89], [11.39, 0.87, 9.53], [11.15, 5.5, 2.44], [3.32, 2.8, 9.83], [3.31, 8.35, 6.11], [7.12, 7.2, 6.94], [12.09, 6.55, 11.98], [2.75, 3.06, 3.39], [1.38, 7.81, 0.68], [9.6, 3.47, 11.95], [7.2, 3.73, 3.12], [4.82, 8.3, 11.89], [7.83, 0.81, 10.27], [12.59, 8.33, 8.0], [3.39, 13.35, 3.41], [6.38, 12.29, 1.3], [4.28, 5.71, 0.81], [10.68, 9.61, 10.91], [0.06, 1.68, 6.49], [13.14, 11.76, 8.7], [4.34, 4.91, 6.71], [12.08, 2.66, 0.46], [0.57, 9.56, 11.45], [10.36, 5.83, 5.89], [1.65, 3.34, 13.44], [8.28, 7.05, 12.68], [7.81, 11.23, 12.32], [9.34, 6.1, 9.2], [6.11, 5.2, 9.99], [7.07, 7.22, 3.2], [4.6, 9.67, 2.8], [6.92, 12.37, 4.87]]}}, "density": {"method": "The volume that VASP's r²SCAN+rVV10 gave after the learned potential's quench.", "known_error": "It was about 4% under the measured density in 32 chalcogenide glasses and films.", "g_per_cm3": 5.04}, "thermal_conductivity": {"method": "Calculated by the harmonic theory of Allen and Feldman, in r²SCAN+rVV10 without spin, by our plane-wave PAW DFT code. That relaxed the cell's atoms again at its volume, to 0.003 eV/Å, and found its force constants by perturbation theory, at 300 eV and Γ. They were interpolated to 4×4×4 wavevectors, with the long-ranged forces of the Born charges. A mode's diffusivity sums its couplings to the others by the heat flux, and we gave that sum's delta function a Gaussian's standard deviation of 0.41 meV, which is four spacings of the lower half of the modes. The modes have Bose–Einstein statistics, and the structure is frozen at every temperature. Anharmonicity, the long free paths of sound waves, any electrons' heat and a film's interfaces are left out.", "known_error": "It usually reads low, and it failed its check on changes. For about 35 chalcogenide glasses and films at room temperature, it gave a median of about 0.75 of the measured value, and 0.6 to 1.15 for eight in ten. Most bulk selenides read about 0.7, as did Ge₂Sb₂Te₅, the best-measured film, while one laboratory's films and two Te-rich glasses mostly read high. It followed the changes among bulk Ge–Ga–Se glasses, but among like tellurides it did worse than assuming none. Other temperatures are unchecked, and many such glasses soften or crystallise below 600 K.", "at_300_k_w_per_m_k": 0.179, "along_x_y_and_z_at_300_k_w_per_m_k": [0.18, 0.158, 0.199], "by_temperature_w_per_m_k": {"100 K": 0.161, "150 K": 0.172, "200 K": 0.176, "250 K": 0.178, "300 K": 0.179, "400 K": 0.18, "500 K": 0.181, "600 K": 0.181}}, "dielectric_response": {"method": "Perturbation theory in r²SCAN+rVV10 by our DFT code, on one shifted k-point, with the ions' part from the harmonic modes at Γ. One soft mode can dominate that part in a cell.", "known_error": "These weren't checked against measurements, and defect levels in a quenched cell's gap can inflate them. In 99 chalcogenide cells the electronic constant was a median 6% above that of a method in VASP, and the static one 9%. In this cell, the program warned that the k-points may be too few for this response.", "electronic_dielectric_constant": 13.0, "static_dielectric_constant": 27.3, "mean_born_charges_e": {"Ge": 1.76, "Sb": 1.48, "Se": -2.09}}, "run_times": ["r²SCAN+rVV10 relaxation, perturbation theory with a field and Allen–Feldman sums in our DFT code (97 atoms): 940 s on 16 vCPUs (AMD EPYC)."]}